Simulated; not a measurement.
{"formula": "TlAgScCl6", "space_group": "C2", "property": "altermagnetism and spin splitting", "method": {"name": "r²SCAN+rVV10", "program": "dft", "known_error": "Its classing of a given order agreed with a second analysis for all 137 antiferromagnets in our tests, so it is as sure as the calculated order and structure."}, "notes": ["The values leave out spin–orbit coupling.", "The remaining notes are on the crystal's structure and ground state.", "Without a U, the gap in r²SCAN+rVV10 of a compound with moments on an open d shell can be several times too narrow.", "r²SCAN+rVV10 can choose the wrong magnetic order, or give one to a crystal that really has none."], "structure": {"cell": {"a": 6.924, "b": 11.032, "c": 6.635, "beta": 94.51}, "sites": [["Tl", "2a", 0, 0, 0], ["Ag", "2b", 0, 0.3217, 0.5], ["Sc", "2b", 0, 0.6652, 0.5], ["Cl", "4c", 0.1228, 0.4882, 0.7231], ["Cl", "4c", 0.1681, 0.7993, 0.7431], ["Cl", "4c", 0.2002, 0.1665, 0.6932]], "relaxed_in": "r²SCAN+rVV10", "starting_structure": "a calculated one from the Alexandria database"}, "values": {"is_altermagnet": false, "largest_spin_moment_within_a_sphere_μB": 0.36}, "ground_state": {"method": "r²SCAN+rVV10", "program": "dft", "energy_above_hull_meV_per_atom": 64, "magnetic_order": "antiferromagnetic"}, "notes_on_the_results": {"notes": ["In the calculated order, spins are parallel out to 6.51 Å, and opposed in all of the Ag–Ag pairs at 6.63 Å and in none at 6.92 Å. The real crystal's pattern can be another.", "It isn't an altermagnet, since a translation takes one spin's atoms to the other's, which makes the two spins' bands the same at every k-point. None of the orders that were searched is one."]}}